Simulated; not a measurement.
{"formula": "NiMnNp2S5", "space_group": "Cmc2_1", "property": "orbital make-up of the electronic states", "method": {"name": "r²SCAN, with Löwdin's projections of the states", "program": "our DFT code", "known_error": "In our tests on 61 crystals, our DFT code and VASP agreed within 0.05 eV on a centre and 1 point on a share nine times in ten, but another choice of orbitals often changes a share by 10 to 60% of itself, and typically moves a centre by 0.1 eV, or by 0.3 for an early metal's d and 0.7 for a metal's p."}, "notes": ["Our DFT code projects the states on free atoms' orbitals, made orthogonal by Löwdin's method, and our own script averages over energy, so counts and shares are approximate.", "A shell's centre is the mean energy of the middle 80% of its filled states, over all its element's atoms, and its marks are the means around their 10% and 90% points. Its count includes its share of the bonds, so a formally empty shell has one too.", "Energies are from the Fermi level, and states are counted down to −12 eV, or −17 for Np 6d and S 3p. A shell may have gaps between its marks, so its centre is a mean and needn't be a level. Weight in a distant band can pull a mark far out, and the centre too.", "In reality the 5f states of Np are much changed by spin–orbit coupling and by correlation, which are left out, so their figures are only a rough guide.", "Densities of states are of both spins, and are converged to about 5%, except beside narrow peaks and in dips. Those at the Fermi level are averaged over about 0.1 eV, so beside a steep edge they take in its tail.", "The rest of the states lies in shells that aren't named, such as most elements' outer s, or in no orbital, as between the atoms. Most metals' empty p shells aren't projected on, so their neighbours' counts and shares take in part of that weight.", "The d shell of Np is wide enough to take in part of the neighbours' states, so its weight in the filled states and at the Fermi level can be too high.", "The remaining notes are on the crystal's structure and ground state.", "A partly filled 5f shell has several states in r²SCAN, and a calculation can end in one that is up to 0.1 eV per atom above the lowest, with another gap and another ranking of the magnetic orders.", "The ground state's moments on neptunium are the spins alone, without the orbital moments that spin–orbit coupling brings. The real moments on neptunium, and their order, may be quite different, or they may vanish.", "r²SCAN puts the filled 5f levels of neptunium too high and the empty ones too low, which can close a gap, and then makes its magnetic order unreliable.", "Without a U, r²SCAN can turn an insulating sulfide or selenide with moments into a metal, as r²SCAN did GaV₄S₈ in our tests, though most such metals had no gap in HSE06 either.", "r²SCAN can give a metal moments that are too large, or that the real one lacks, and can choose the wrong order."], "caution": "The crystal's structure or ground state is in some doubt; see the notes after the results.", "structure": {"cell": {"a": 3.821, "b": 15.985, "c": 11.428}, "sites": [["Ni", "4a", 0, 0.0659, 0], ["Mn", "4a", 0, 0.3198, 0.4085], ["Np", "4a", 0, 0.3755, 0.7412], ["Np", "4a", 0, 0.3834, 0.0974], ["S", "4a", 0, 0.0023, 0.1727], ["S", "4a", 0, 0.1625, 0.4217], ["S", "4a", 0, 0.194, 0.7604], ["S", "4a", 0, 0.1933, 0.0794], ["S", "4a", 0, 0.4804, 0.4123]], "relaxed_in": "r²SCAN", "starting_structure": "a calculated one from the Alexandria database"}, "values": {"filled_shells": {"Ni 3d": {"electrons_per_atom": 8.6, "centre_eV": -2.49, "lower_mark_eV": -4.7, "upper_mark_eV": -0.9}, "Mn 3d": {"electrons_per_atom": 5.3, "centre_eV": -3.38, "lower_mark_eV": -4.8, "upper_mark_eV": -1.5}, "Np 6d": {"electrons_per_atom": 2.1, "centre_eV": null, "lower_mark_eV": null, "upper_mark_eV": -1.4}, "Np 5f": {"electrons_per_atom": 4.1, "centre_eV": -0.8, "lower_mark_eV": -2.3, "upper_mark_eV": -0.4}, "S 3p": {"electrons_per_atom": 4.6, "centre_eV": -3.67, "lower_mark_eV": -5.6, "upper_mark_eV": -1.4}}, "states_at_the_fermi_level_per_eV_per_atom": 0.3, "mean_states_per_eV_per_atom_in_ranges_from_the_fermi_level": {"−1.5 to 0 eV": 0.96, "−0.3 to 0 eV": 0.42, "0 to 0.3 eV": 0.2, "0 to 1.5 eV": 0.5}, "shares_at_the_fermi_level_percent": {"Np 5f": 41, "S 3p": 24, "Ni 3d": 23, "Np 6d": 5, "Mn 3d": 4, "the rest": 3}, "states_at_the_fermi_level_per_eV_per_atom_of_its_element": {"Ni 3d": 0.61, "Mn 3d": 0.11, "Np 6d": 0.06, "Np 5f": 0.55, "S 3p": 0.13}}, "ground_state": {"method": "r²SCAN", "program": "our DFT code", "energy_above_hull_meV_per_atom": 53, "magnetic_order": "ferrimagnetic", "kind_of_order_is_decided_in_this_method": false}, "notes_on_the_results": {"notes": ["Part of Np 6d lies far down, among the s bands, which pull its lower mark down to −13.3 eV, and can pull its centre too, which comes out at −5.20 eV, so neither is given as a value.", "Within 1.5 eV of the Fermi level the density of states, per eV and atom and averaged over about 0.1 eV, is highest (1.66) at −0.65 eV. It stays above half of that from −1.13 to −0.38 eV. Within 1.5 eV of the Fermi level it is lowest (0.12) at +0.30 eV.", "The remaining notes are on the crystal's structure and ground state.", "The magnetic order is undecided, since the lowest states are too close to rank with confidence.", "Spin–orbit coupling takes the ground state's density of states at the Fermi level from 0.30 to 0.58 per eV per atom. So large a change may come from a sharp peak, and is then unreliable."]}, "run_times": {"this_property": ["Our DFT code, r²SCAN single point with density of states (18 atoms, 300 k-points, 1,944-point k-mesh for the density of states, spin-polarised): 34 min on 16 vCPUs (Intel Xeon)."]}}